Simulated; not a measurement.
{"formula": "Mg2Rh3Ga", "space_group": "Cmmm", "property": "Bader charges", "method": {"name": "r²SCAN, with Bader's analysis of the density", "program": "our DFT code", "known_error": "In our tests on over 100 crystals, our DFT code's and VASP's mean charges of an element differed by 0.01 e in the median, and by about 0.3 e at most, in perchlorates, where our DFT code's match a calculation with all the electrons."}, "notes": ["Sites are numbered by element in the order of the structure's list, and are given only where an element's atoms differ by 0.05 e or more.", "A Bader charge is not an oxidation state: in a salt it's usually smaller, and in an alloy it also counts how the atoms share the space.", "Our own script averages the atoms' charges, and gives any maximum of the density on a bond between two like atoms of a non-metal or metalloid to those atoms.", "Electrons between the atoms, as in an electride, count as an atom's unless the density has a maximum there."], "structure": {"cell": {"a": 4.315, "b": 12.936, "c": 3.053}, "sites": [["Mg", "4i", 0, 0.3309, 0], ["Rh", "2c", 0.5, 0, 0.5], ["Rh", "4j", 0, 0.1592, 0.5], ["Ga", "2a", 0, 0, 0]], "relaxed_in": "r²SCAN", "starting_structure": "a calculated one from the Alexandria database"}, "values": {"mean_charges_e": {"Mg": 1.59, "Rh": -1.23, "Ga": 0.51}, "charges_of_unlike_sites_e": {"Rh1": -0.96, "Rh2": -1.37}, "mean_basin_volumes_Å3": {"Mg": 5.0, "Rh": 21.2, "Ga": 11.7}}, "ground_state": {"method": "r²SCAN", "program": "our DFT code", "energy_above_hull_meV_per_atom": 6, "magnetic_order": "none"}, "notes_on_the_results": {"notes": ["The remaining notes are on the crystal's structure and ground state.", "The crystal lies 6 meV per atom above another structure of this formula, one built by analogy with a form of Mg₂Rh₃Sn, in space group P-3m1."]}, "run_times": {"this_property": ["Our DFT code, r²SCAN single point with Bader charges (6 atoms, 1,080 k-points): 20 s on 4 vCPUs (AMD EPYC)."]}}